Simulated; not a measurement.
{"material": "Fm-3m SrF₂(111) on Fm-3m Ir(111)", "what": "A dielectric film's permittivity, and the inverse capacitance of its ideal interface, calculated in r²SCAN+rVV10", "check_against_measurements": "The interface capacitance from this method failed its check against measurements, so it is only an ideal, abrupt interface's and shouldn't be taken for a real device's. On six measured capacitors it did worse than guessing, being about 60 m²/F too low for two of amorphous Al₂O₃, for which sapphire stood in, and from 7 too low to 9 too high for the others. The permittivities were far better than guessing, but also missed the bars that were set beforehand: the static one through a few crystals with soft modes, and the electronic one narrowly.", "cell": {"method": "Both lattices are from r²SCAN+rVV10 in VASP, and the electrode is strained to fit the film. This is the pair's smallest fit, whose faces needn't be those that would grow. The learned potential PET-MAD, with D3's dispersion, relaxed 32 placings and chose the endings and how the two lie. r²SCAN+rVV10 in our DFT code then relaxed the stack to 0.01 eV/Å, within any symmetry that it nearly had, and with the electrode's last 3 Å held where that potential left it. The DFT runs have no spin. It wasn't searched for unstable modes, and nothing tests whether the two would react.", "film": {"bulk_lattice_lengths_A": [5.774, 5.774, 5.774], "atoms": 63, "thickness_between_outer_atoms_A": 21.8, "plane_at_the_interface_before_relaxing": "3 F"}, "electrode": {"bulk_lattice_lengths_A": [3.833, 3.833, 3.833], "atoms": 35, "thickness_between_outer_atoms_A": 8.9, "plane_at_the_interface_before_relaxing": "7 Ir", "strain_in_the_plane": "−1.4% and −1.4%"}, "shortest_distance_across": "2.23 Å, from the electrode's Ir to the film's F"}, "definitions": "The permittivity is along the film's normal. For a film of thickness t, 1/C per area is t/(ε ε₀) plus this one interface's inverse capacitance, and a capacitor's other interface adds its own. t counts from where the film would begin if all its atoms had the density of its middle, and each Å by which that plane is moved into the film adds 11.29/ε m²/F. A negative value only means that the film acts thinner than t. The added oxide thickness is the same quantity in Å of SiO₂. The electrode's imperfect screening is included. A small part of that, the Fermi level's rise within its bands, was worked out from its levels outside the program. Here t counts from 1.64 Å above the electrode's highest atom. Our DFT code's own output counts t from the input's dielectric_boundary, midway between the two sides, and lacks that small part, so it prints another value.", "with_relaxed_ions": {"method": "r²SCAN+rVV10, on 4×4 k-points with 0.15 eV of Gaussian smearing. A charged sheet over the film draws in 3×10¹² electrons per cm², and the values come from a straight line through the potential's change in the film. The ions relax in its field, at 0 K, with the film free along its normal and in shear but clamped in its plane. Constant forces cancel those that the first relaxation left.", "program": "Our DFT code (PAW, 500 eV)", "known_error": "The permittivity was a median of 4% from measurements at room temperature, on 39 crystals, but four of the five measured above 30 came out 18 to 110% too high. The inverse capacitance failed its check, and in trials on about 40 stacks a thicker film, a tighter relaxation or an electrode's finer k-mesh moved it by up to 0.8 m²/F, but for one that then fell into another structure.", "errors_from_the_lines_bend_and_any_leak_alone": {"permittivity": 0.006, "inverse_capacitance_m2_per_F": 0.02}, "static_permittivity": 6.39, "inverse_interface_capacitance_m2_per_F": -0.6, "added_oxide_thickness_A": -0.2}, "with_frozen_ions": {"method": "r²SCAN+rVV10, on 4×4 k-points with 0.15 eV of Gaussian smearing. A charged sheet over the film draws in 3×10¹² electrons per cm², and the values come from a straight line through the potential's change in the film. The ions are frozen.", "program": "Our DFT code (PAW, 500 eV)", "known_error": "The permittivity was 5% too high on average, against 36 measured crystals. This inverse capacitance wasn't compared with measurements. A k-mesh twice as fine moved it by up to 0.3 m²/F on ten electrodes. VASP repeated it within 0.5 on five of the six stacks that had a value in both codes.", "errors_from_the_lines_bend_and_any_leak_alone": {"permittivity": 0.0005, "inverse_capacitance_m2_per_F": 0.02}, "electronic_permittivity": 2.18, "inverse_interface_capacitance_m2_per_F": 1.3, "added_oxide_thickness_A": 0.4}, "bulk_crystal": {"method": "The dielectric response of the film's bulk crystal in r²SCAN+rVV10, along the film's normal, at 0 K and in a fixed cell", "program": "our DFT code", "known_error": "Against measurements, the electronic value was 5% too high on average (41 crystals). The static one was a median of 5% off (43), but up to 60% too high where a mode is soft, and over three times too high in rutile.", "pressure_at_this_lattice_GPa": -0.4, "static_permittivity": 6.49, "electronic_permittivity": 2.18}, "structure": {"about": "As relaxed above. The first 63 atoms are the film's.", "cell_in_the_plane_A": [[0.0, 7.072], [-6.124, -3.536]], "symbols": "F Sr F F Sr F F Sr F F Sr F F Sr F F Sr F F Sr F F Sr F F Sr F F Sr F F Sr F F Sr F F Sr F F Sr F F Sr F F Sr F F Sr F F Sr F F Sr F F Sr F F Sr F Ir Ir Ir Ir Ir Ir Ir Ir Ir Ir Ir Ir Ir Ir Ir Ir Ir Ir Ir Ir Ir Ir Ir Ir Ir Ir Ir Ir Ir Ir Ir Ir Ir Ir Ir", "positions_A": "-4.08 2.35 38.95; -4.08 -0.01 38.15; -2.04 1.17 37.30; -4.08 -0.01 35.67; -2.04 1.17 34.83; -4.08 2.35 34.00; -2.04 1.17 32.34; -4.08 2.35 31.51; -4.08 -0.01 30.68; -4.08 2.35 29.01; -4.08 -0.01 28.18; -2.04 1.17 27.36; -4.08 -0.01 25.69; -2.04 1.17 24.86; -4.08 2.34 24.03; -2.04 1.17 22.36; -4.07 2.34 21.54; -4.10 -0.03 20.71; -4.00 2.30 19.06; -4.11 -0.03 18.23; -2.04 1.17 17.15; -6.12 -1.19 38.95; -6.12 3.52 38.15; -4.08 4.70 37.30; -6.12 -3.55 35.67; -4.08 -2.37 34.83; 0.00 2.35 34.00; -4.08 4.70 32.34; -6.12 -1.19 31.51; 0.00 -0.01 30.68; -6.12 -1.19 29.01; 0.00 -0.01 28.18; -4.08 4.70 27.36; 0.00 -0.01 25.69; -4.08 4.70 24.86; -6.12 -1.19 24.03; -4.08 4.70 22.37; 0.00 2.34 21.54; -6.10 3.51 20.71; -0.08 2.30 19.06; -6.09 3.50 18.23; -4.08 -2.37 17.66; -2.04 5.88 38.95; -2.04 3.52 38.15; -6.12 1.17 37.30; -2.04 3.52 35.67; 0.00 4.70 34.83; -2.04 -1.19 34.00; 0.00 4.70 32.34; -2.04 5.88 31.51; -2.04 3.52 30.68; -2.04 5.88 29.01; -2.04 3.52 28.18; 0.00 4.70 27.36; -2.04 3.52 25.69; -6.12 1.17 24.86; -2.04 5.88 24.03; -6.12 1.17 22.37; -2.04 -1.18 21.54; -2.04 3.55 20.71; -2.04 -1.10 19.06; -2.04 3.56 18.23; 0.00 4.70 17.63; -3.50 0.66 6.00; -4.66 1.67 8.19; -4.95 0.16 10.41; -3.49 0.66 12.66; -4.67 1.68 14.82; -5.25 -1.36 6.00; -0.29 3.19 8.19; -0.58 1.67 10.42; -5.25 -1.36 12.62; -0.28 3.19 14.82; -2.62 5.21 6.00; -3.79 -0.85 8.19; -4.08 4.70 10.41; -2.62 5.21 12.62; -3.79 -0.86 14.81; -0.87 0.16 6.00; -2.04 1.17 8.19; -2.33 -0.35 10.42; -0.88 0.16 12.66; -2.04 1.17 14.92; -4.37 3.19 6.00; -5.54 -2.87 8.19; -5.83 2.68 10.41; -4.37 3.19 12.62; -5.53 -2.87 14.81; -1.75 2.68 6.00; -2.91 3.69 8.19; -3.20 2.18 10.42; -1.75 2.68 12.66; -2.92 3.70 14.81; -6.12 1.17 6.00; -1.16 5.71 8.19; -1.45 4.20 10.41; -6.12 1.17 12.61; -1.17 5.70 14.82"}, "run_times": ["structure search with the learned potential PET-MAD and D3 (98 atoms): 112 s on 16 vCPUs (AMD EPYC).", "r²SCAN+rVV10 relaxation of the stack in our DFT code (98 atoms): 203 s on 16 vCPUs (AMD EPYC).", "r²SCAN+rVV10 gating of the stack with frozen ions in our DFT code (98 atoms): 258 s on 16 vCPUs (AMD EPYC).", "r²SCAN+rVV10 gating of the stack with relaxed ions in our DFT code (98 atoms): 805 s on 16 vCPUs (AMD EPYC).", "r²SCAN+rVV10 dielectric response of the bulk crystal in our DFT code (3 atoms): 11 s on 16 vCPUs (AMD EPYC)."]}